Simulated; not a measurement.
{"formula": "Ho2O2S", "space_group": "P-3m1", "property": "large polarons", "method": {"name": "r²SCAN, by Fröhlich's model and Feynman's solution of it, from the band masses, the Born charges and the vibrations at Γ", "program": "our DFT code", "known_error": "In our tests on six simple semiconductors and halides, the electrons' coupling lay within 20% of the value that follows from measurements in five (listed by Devreese, arXiv:cond-mat/0004497) and was half of it in CuCl (whose measured phonon we took from memory), and holes, edges of d or f bands and compounds of Pb, Bi or Po weren't tested; none of those tests used our PAW files with 4f in the core."}, "notes": ["With 4f held in the core, the band edges are those of the other electrons, and the real crystal may have a 4f level between them.", "Masses are in electron masses, at the polar phonons' energy from each band edge, and α is the Fröhlich coupling. The model leaves out short-range forces, which can trap a carrier whatever its α.", "The remaining notes are on the crystal's structure and ground state.", "Ho is calculated as trivalent, with its 4f electrons held in the core, so their moment and levels are left out. Its PAW file is pslibrary's, regenerated with an added f projector that was set by agreement with VASP.", "The gap in r²SCAN is usually too narrow, but the 4f levels that are left out, above all Pr's and Tb's, can really lie inside a wide gap, and make the real one narrower still."], "caution": "The crystal's structure or ground state is in some doubt; see the notes after the results.", "values": {"electron_frohlich_coupling": 1.66, "electron_polaron_binding_meV": 99, "electron_polaron_mass_m_e": 0.91, "hole_frohlich_coupling": 2.37, "hole_polaron_binding_meV": 142, "hole_polaron_mass_m_e": null, "mean_longitudinal_polar_phonon_meV": 58}, "structure": {"cell": {"a": 3.761, "c": 6.551}, "sites": [["Ho", "2d", "1/3", "2/3", 0.2834], ["O", "2d", "1/3", "2/3", 0.6289], ["S", "1a", 0, 0, 0]], "relaxed_in": "r²SCAN", "starting_structure": "a calculated one from the Materials Project"}, "ground_state": {"method": "r²SCAN", "program": "our DFT code", "energy_above_hull_meV_per_atom": 0, "magnetic_order_without_4f_moments": "none"}, "notes_on_the_results": {"notes": ["ε∞ is 4.75 and ε₀ is 12.9, and 1/ε∞ − 1/ε₀, as a mean over directions, is 0.133. The longitudinal polar modes that screen most lie between 34 and 69 meV.", "Electrons, at K: the conductivity mass is 0.66, and α uses ⟨√m⟩² = 0.65. Summed over the polar modes, α is 1.66, and with a mean phonon of 58 meV the length √(ħ/2mω) is 10.0 Å. The polaron is bound by 98.6 meV, and its mass is 0.91.", "Holes, at A: the conductivity mass is 1.1, and α uses ⟨√m⟩² = 1.3, over 2 bands. Summed over the polar modes, α is 2.37, and with a mean phonon of 58 meV the length √(ħ/2mω) is 7.0 Å. The polaron is bound by 142 meV, and its mass is 2.0. With the band's anisotropy, the coupling adds to the polaron's mass, to first order, as α = 2.86 would in a round band. The bands' mixing, which is left out, would make the polaron heavier. By direction and band, the masses run from about 0.52 to 12 or more, so one mass stands for them only roughly. The conductivity mass and the polaron's mass are unsure, since they depend on how the band is interpolated and averaged between the calculated directions. The band is no ellipsoid, and by a rough estimate its warping could change the polaron's mass by over a fifth. So the polaron's mass counts as no value.", "Each band within 0.12 eV of an edge is calculated out to 0.4 Å⁻¹ from it, and interpolated smoothly between the calculated directions. The conductivity mass is from the carriers' mean squared speed in those bands, by Boltzmann's weights. Their kT is set to two fifths of the phonons' energy, so that a parabolic band's current would be carried at that energy.", "For the coupling and the range of masses, a band is taken as a parabola in each direction, which understates α and the polaron's mass where it flattens further out. Where it doesn't reach the phonons' energy, the parabola is fitted where it comes nearest to that, and is rough. In the coupling, a split-off band counts by its Boltzmann factor at 300 K, or is left out if it's over 0.04 eV away and flat in some direction. A polaron's mass is the conductivity mass times the factor that Feynman's whole solution gives for the ellipsoid that best fits its band.", "The remaining notes are on the crystal's structure and ground state.", "Learned potentials relaxed some other structures of this formula and put them higher, and DFT didn't calculate them, so one may still be lower."]}, "run_times": {"this_property": ["Our DFT code, r²SCAN DFPT Γ-point phonons, permittivity and Born charges with their ground state (5 atoms, 144 k-points, 144-point k-mesh for the field's response in a reduced basis, 400-point k-mesh for the sum of the electric susceptibility): 82 s on 4 vCPUs (AMD EPYC).", "Our DFT code, r²SCAN single point with band energies, 2 runs (5 atoms, 144 k-points): 5 s (bands at 70 k-points) and 6 s (bands at 56 k-points) on 4 vCPUs (AMD EPYC).", "Together these used 6.2 vCPU-minutes."]}}